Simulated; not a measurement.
{"title": "A matched pair for the selective deposition of Mo: MoCl₅, with pyridine as the inhibitor, on TiN(100) and on SiO₂", "precursor": "MoCl₅ [molybdenum pentachloride]", "inhibitor": "pyridine", "co-reactant": "H₂ [hydrogen]", "series": ["Selective deposition: MoCl₅ [molybdenum pentachloride], after pyridine, on two surfaces. The first is each member in turn, and the second is amorphous SiO₂ with 4.1 OH per nm²", "Selective deposition: each precursor, after pyridine, on two surfaces. The first is bare TiN(100), and the second is amorphous SiO₂ with 4.1 OH per nm²", "Selective deposition: MoCl₅ [molybdenum pentachloride], after each inhibitor, on two surfaces. The first is bare TiN(100), and the second is amorphous SiO₂ with 4.1 OH per nm²"], "method": "Plane-wave PAW DFT, on periodic slabs. Learned potentials quenched any glass and proposed the poses and paths, and r²SCAN+rVV10 refined the lowest, so it gives the structures, bond lengths and charges. The other functionals' energies are single points on those structures, with hybrids only where the slab has a gap. A lower pose or path may exist, and only a few sorts of first reaction were searched. On a layer those were up to three sorts at what is left of the surface, and one attack on the inhibitor.", "known_errors": "Such calculations failed our test of whether they predict a measured selectivity. A kinetic rule, which we fixed beforehand, turned their energies into a call of growth on one surface, on the other, or with no selectivity. It was right for 22 of 50 published cases (44%), where always saying “no selectivity” is right for 25. Of the 25 selective cases it got 6 and had 3 backwards, and it called 9 of the other 25 selective. Where all the functionals agreed it was right for 19 of 38. On 24 further cases it got 11, as does that same guess. This tests the slabs, the energies and that rule together, and says nothing of any one energy's accuracy. The simpler comparisons of rates that are given here weren't tested themselves, and neither they nor the methods' agreement should be read as a forecast of whether or where a film grows. Each surface is one small, ideal patch, which is taken to stay as it is. A rate is that of the most reactive site that was found, however scarce, so a face with few such sites can seem as reactive as one with many. Steps, grain boundaries, dirt, later reactions, the precursor's decomposition in the gas and the growth of nuclei are left out, so a ratio of first steps' rates isn't a film's selectivity. This method's transition states missed our check against measurements: r²SCAN+rVV10 put 18 of 19, mostly of small molecules on silicon and metals, lower against the gas than experiments do, and was off by 0.38 eV on average (76% of their mean size, or 3.7 decades in a rate at 250 °C), and rev-vdW-DF2 by 0.30 eV (59%). A second check judged r²SCAN+rVV10's mean errors by pass marks that we fixed beforehand. Its measurements are mostly of small molecules, and its desorptions mostly of weakly bound ones, near 200 K. The 55 free-energy barriers to desorption from metals were 22% off, mostly too high, which passes, but is no better than guessing one value for all (rev-vdW-DF2 was 30% off, mostly too low, and misses). Without Au and Ag r²SCAN+rVV10's error is 32%, which would miss. The 31 on bare oxides and graphite were 18% off, which passes (rev-vdW-DF2 was 29% off, and misses). The 20 prefactors of desorption were 1.5 decades off, mostly too high, which only just passes, but is no better than guessing one value for all. The 16 free-energy barriers to a first reaction on metals were 26% off, mostly too low, which misses (rev-vdW-DF2 was 26% off, mostly too low, and misses). The 14 free-energy barriers to a layer's decomposition on metals were 51% off, mostly too high, which misses, and is no better than guessing one value for all (rev-vdW-DF2 was 50% off, and misses). The worst was four times too high, in a perfect layer that left its fragments no free site, and 3 more layers gave no value. The 10 chances that a precursor reacts at a collision were 4.2 decades off, too high in 8, which misses, and is no better than guessing one value for all (rev-vdW-DF2 was 4.0 decades off, too high in 8, and misses). About half of those references are our estimates from the dose that saturates a face, whereas the calculation is for its best site. The 12 chances that H₂ or CH₄ reacts at a collision with a metal were 1.6 decades off, too high in 12, which passes (rev-vdW-DF2 was 1.0 decades off, too high in 10, and passes). The 43 full layers' densities were 27% off, which misses. On metals the outcome was right for 42 of 43 molecules that react on heating, and 18 of 27 that leave whole, which misses. Another 5 of its slowest cases hadn't ended. No rate was checked for a precursor of Mo, Ru or Hf, on a native oxide, or for any precursor on a layer. The SiO₂ slab isn't in its lowest form. The values here count from the slab as it was prepared, unless they say otherwise.", "definitions": "Energies are electronic ones, in eV, with no zero-point term. A binding energy, a top and a reaction energy count from the surface and the molecule apart, and are negative where they lie lower. A reaction's top is its highest saddle, or what stands in for one, and its products may lie higher still. Its barrier is that top above the whole molecule's bound state, as it's given. No barrier was searched between that state and the gas or a path's start, so the desorption barrier is taken as the binding's size. A reaction's values are those of the site where its path was followed, and its product may lie lower at another. A table of the fastest reaction's rates takes each method's own fastest at each temperature. But on a layer each reaction's way in from the gas was followed too, and gives the top where it's the harder step. A layer's loss counts from the intact layer, with any co-reactant apart. It's that of one of the better-held molecules, so a weaker one may go sooner, and the last ones later. A method that has no value for it is given r²SCAN+rVV10's in the fates. Those and the uptakes are a freshly dosed layer's, before any co-reactant. A star marks what is bound to the surface, and ·H a molecule or ligand that has taken up a hydrogen.", "rates": {"about": "Rates are by transition-state theory, from each named method's energies on r²SCAN+rVV10's structures, with a value for each temperature. The spread is the range of the methods' logarithms. rev-vdW-DF2 and optB88-vdW are close kin, so their agreement shows little. Gases are ideal, with their translation, rigid rotation, symmetry number and spin. Calculated vibrations are r²SCAN+rVV10's harmonic ones, of the whole molecule and of the surface's light atoms that it engages. A small imaginary one counts as real, and any under 50 cm⁻¹ is raised to that. Vibrations from the clean face are r²SCAN+rVV10's harmonic ones for the same sort of state without the inhibitor, so they leave out any entropy that crowding takes. Estimated vibrations come from a rule of ours, which turns a gas's rigid motions into soft vibrations and is fitted to calculated ones, so their prefactors are only typical ones. On 919 calculated states, most of them outside that fit, it misses the free energy's thermal part by 12% on average (about 13-fold in a rate at 280 °C), and by far more with bulky ligands, so it's shifted to match a like calculated state where there is one. Every site is taken to cover 0.2 nm², to match the calculated one, to ignore its neighbours and to trap each molecule that strikes it while it's empty. Desorption follows from that by detailed balance. “At once” marks a constant over kT/h, about 10¹³ s⁻¹, where this theory fails and no spread is given. A reaction's rate is how fast an unreacted site is converted for good, if that were its only reaction. A product can fall back until its by-product leaves, or until a further step uses it up, which is assumed to take a second. Only the time that a site spends unreacted is counted, so a rate can exceed that step's. A layer's group that leaves as a molecule counts as lost only once it's in the gas. An H atom that splits off an arriving molecule on a metal is assumed not to return. The rate includes the wait for a molecule, so it can't exceed the collisions, and methods that all reach that limit may still differ on the barrier. Tunnelling, other conformers and a weakly bound molecule's free gliding are left out, so the spread isn't the whole error. These are single steps on an ideal face, and not rates of growth.", "celsius": [250, 400, 550], "pressures_Pa": {"precursor": 10, "inhibitor": 100, "co-reactant": 100}}, "surfaces": {"TiN(100)": {"is": "bare TiN(100)", "work_function_eV": {"r²SCAN+rVV10": 2.79}}, "SiO₂": {"is": "amorphous SiO₂ with 4.1 OH per nm²", "note": "This is one patch of 1.5 nm² of one glass, whose sites differ from each other and from other patches'. It has strained small rings, and hollows about 5 Å deep.", "slab's_band_edges_from_the_vacuum_eV": {"r²SCAN+rVV10": {"highest_filled": -8.15, "lowest_empty": -1.93}, "HSE06-D3(BJ)": {"highest_filled": -9.09, "lowest_empty": -1.75}}}}, "precursor_on_the_clean_surfaces": {"TiN(100)": {"cell": "1.16 nm², 104 atoms before the gas, 3×3 k-points and 510 eV", "whole_molecule": {"held_by": "4 bonds between its Cl and the face's Ti and 1 bond between its Mo and the face's N", "shortest_distances_Å": {"its Cl to the face's Ti": 2.42, "its Mo to the face's N": 2.23}, "its_most_stretched_bond": "Mo–Cl, by 10%", "bader_charge_of_the_bound_molecule_e": -1.43, "binding_energy_eV": {"r²SCAN+rVV10": -6.57, "rev-vdW-DF2": -5.69, "optB88-vdW": -5.89, "spread": "0.88 eV (13%)"}, "vibrations": "calculated", "desorption": {"log10_prefactor_per_second_at_400_C": 18.9, "log10_rate_constant_per_second": {"r²SCAN+rVV10": [-43.1, -29.3, -20.5], "rev-vdW-DF2": [-34.6, -22.7, -15.1], "optB88-vdW": [-36.6, -24.2, -16.4], "spread": [8.5, 6.6, 5.4]}}}, "fastest_reaction_by_r²SCAN+rVV10_at_400_C": {"equation": "MoCl₅ → MoCl₄* + Cl*", "doubts": ["Some of these results are doubtful; see the notes after them."], "sort": "scission of its Mo–Cl bond", "lengths_at_its_top_Å": {"Mo–Cl, parting": 3.46}, "bader_charge_of_the_gas's_atoms_at_its_end_e": -1.78, "reaction_energy_eV": {"r²SCAN+rVV10": -6.79, "rev-vdW-DF2": -5.97, "optB88-vdW": -6.19, "spread": "0.82 eV (12%)"}, "vibrations": "calculated", "log10_prefactor_per_second_at_400_C": 12.8, "notes_on_the_results": {"doubts": ["By r²SCAN+rVV10 at 400 °C its product mostly falls back, so its rate rests on the assumed further step, and would be higher if that is quicker."]}}}, "SiO₂": {"cell": "1.45 nm², 101 atoms before the gas, 1×1 k-points and 540 eV", "whole_molecule": {"held_by": "1 bond between its Mo and the face's O and 1 hydrogen bond between its Cl and the face's H", "shortest_distances_Å": {"its Mo to the face's O": 2.28, "its Cl to the face's H": 2.11}, "bader_charge_of_the_bound_molecule_e": -0.04, "binding_energy_eV": {"r²SCAN+rVV10": -1.08, "rev-vdW-DF2": -0.9, "optB88-vdW": -1.18, "HSE06-D3(BJ)": -1.15, "spread": "0.28 eV (26%)"}, "vibrations": "calculated", "desorption": {"log10_prefactor_per_second_at_400_C": 17.6, "log10_rate_constant_per_second": {"r²SCAN+rVV10": [8.3, 10.4, 11.7], "rev-vdW-DF2": [10.0, 11.7, 12.8], "optB88-vdW": [7.4, 9.7, 11.1], "HSE06-D3(BJ)": [7.6, 9.9, 11.3], "spread": [2.6, 2.0, 1.7]}}}, "fastest_reaction_by_r²SCAN+rVV10_at_400_C": {"equation": "O–H* + MoCl₅ → O–MoCl₄* + HCl", "doubts": ["Some of these results are doubtful; see the notes after them."], "sort": "exchange of its Cl with the face's O–H", "lengths_at_its_top_Å": {"O–H, parting": 1.83, "H–Cl, forming": 1.31, "Mo–O, forming": 1.96}, "reaction_energy_with_the_by_product_in_the_gas_eV": {"r²SCAN+rVV10": -0.2, "rev-vdW-DF2": -0.15, "optB88-vdW": -0.4, "HSE06-D3(BJ)": -0.35, "spread": "0.25 eV (125%)"}, "the_same_with_the_product_settled_to_a_lower_form_which_the_rates_do_not_use_eV": {"r²SCAN+rVV10": -0.67, "rev-vdW-DF2": -0.5, "optB88-vdW": -0.65, "HSE06-D3(BJ)": -0.72, "spread": "0.22 eV (33%)"}, "desorption_barrier_of_the_by_product_eV": {"r²SCAN+rVV10": 0.34, "rev-vdW-DF2": 0.31, "optB88-vdW": 0.4, "HSE06-D3(BJ)": 0.37, "spread": "0.09 eV (26%)"}, "vibrations": "calculated", "log10_prefactor_per_second_at_400_C": 13.3, "notes_on_the_results": {"doubts": ["Another proposed path, which might be lower, came to nothing in DFT."]}}, "other_reactions": [{"equation": "MoCl₅ → MoCl₄* + Cl*", "no_result": "DFT followed it, but its top, its product or its rate was unsound, so its values are left out. As calculated it wasn't clearly faster than those that are given, though it might be."}]}}, "inhibitor_on_the_clean_surfaces": {"TiN(100)": {"cell": "1.16 nm², 104 atoms before the gas, 3×3 k-points and 510 eV", "whole_molecule": {"held_by": "1 bond between its N and the face's Ti and 1 bond between its C and the face's Ti", "shortest_distances_Å": {"its N to the face's Ti": 2.06, "its C to the face's Ti": 2.26}, "its_most_stretched_bond": "C–C, by 6%", "bader_charge_of_the_bound_molecule_e": -1.06, "binding_energy_eV": {"r²SCAN+rVV10": -1.34, "rev-vdW-DF2": -0.94, "optB88-vdW": -1.07, "spread": "0.40 eV (30%)"}, "vibrations": "calculated", "desorption": {"log10_prefactor_per_second_at_400_C": 17.9, "log10_rate_constant_per_second": {"r²SCAN+rVV10": [5.6, 8.4, 10.1], "rev-vdW-DF2": [9.5, 11.4, 12.5], "optB88-vdW": [8.2, 10.4, 11.7], "spread": [3.9, 3.0, 2.4]}}}, "fastest_reaction_by_r²SCAN+rVV10_at_400_C": {"equation": "pyridine → C₅H₄N* + H*, by C–H scission, on the face's metal atoms", "doubts": ["Some of these results are doubtful; see the notes after them."], "sort": "scission of one of its C–H bonds on the face's metal atoms", "lengths_at_its_top_Å": {"C–H, parting": 1.75}, "bader_charge_of_the_gas's_atoms_at_its_end_e": -1.12, "reaction_energy_eV": {"r²SCAN+rVV10": -0.69, "rev-vdW-DF2": -0.35, "optB88-vdW": -0.56, "spread": "0.34 eV (49%)"}, "vibrations": "calculated", "log10_prefactor_per_second_at_400_C": 14.3, "notes_on_the_results": {"doubts": ["By r²SCAN+rVV10 at 400 °C its H could return within a second, so its rate holds only if that H is carried off."]}}, "other_reactions": [{"equation": "pyridine → C₅H₄N* + H*, by C–H scission, with the H going to the face's N", "r²SCAN+rVV10": {"reaction_energy_eV": -0.17}, "notes_on_the_results": {"doubts": ["At 400 °C its product mostly falls back."]}}]}, "SiO₂": {"cell": "1.45 nm², 101 atoms before the gas, 1×1 k-points and 540 eV", "whole_molecule": {"held_by": "1 hydrogen bond between its N and the face's H", "shortest_distances_Å": {"its N to the face's H": 1.55}, "bader_charge_of_the_bound_molecule_e": 0.1, "binding_energy_eV": {"r²SCAN+rVV10": -1.17, "rev-vdW-DF2": -1.15, "optB88-vdW": -1.32, "HSE06-D3(BJ)": -1.28, "ωB97M-V": -1.12, "spread": "0.20 eV (17%)"}, "vibrations": "calculated", "desorption": {"log10_prefactor_per_second_at_400_C": 16.5, "log10_rate_constant_per_second": {"r²SCAN+rVV10": [6.3, 8.6, 10.0], "rev-vdW-DF2": [6.5, 8.8, 10.2], "optB88-vdW": [4.9, 7.5, 9.1], "HSE06-D3(BJ)": [5.3, 7.8, 9.4], "ωB97M-V": [6.7, 9.0, 10.3], "spread": [1.8, 1.5, 1.2]}}}, "reactions": "None was found, of the sorts that are searched."}}, "inhibitor_layers": {"TiN(100)": {"form": "a layer of C₅H₄N from pyridine, held by C–Ti and N–Ti bonds (pyridine → C₅H₄N* + ½ H₂)", "doubts": ["Some of these results are doubtful; see the notes after them."], "molecules_in_the_cell": 8, "molecules_per_nm2": 4.5, "height_Å": 5.4, "bonds_to_the_face": {"C–Ti": {"for_each_molecule": 1.0, "mean_Å": 2.22}, "N–Ti": {"for_each_molecule": 1.0, "mean_Å": 2.19}}, "share_of_the_face_hidden_from_above": 0.89, "widest_opening_from_above_Å": 1.6, "widest_opening_with_one_missing_Å": 2.1, "energy_of_adding_the_first_eV": {"r²SCAN+rVV10": -0.8, "rev-vdW-DF2": -0.61, "optB88-vdW": -0.74, "spread": "0.19 eV (24%)"}, "loss_by_H₂": {"equation": "C₅H₄N* + H₂ → pyridine + H*", "reaction_energy_with_the_by_product_in_the_gas_eV": {"r²SCAN+rVV10": 0.79, "rev-vdW-DF2": 0.69, "optB88-vdW": 0.88, "spread": "0.19 eV (24%)"}, "vibrations": "calculated", "log10_rate_per_molecule_per_second": {"r²SCAN+rVV10": [-1.1, 0.0, 0.6], "rev-vdW-DF2": [-1.3, -0.2, 0.4], "optB88-vdW": [-1.7, -0.5, 0.2], "spread": [0.6, 0.5, 0.4]}}, "notes_on_the_results": {"doubts": ["The program warned of the cell with 1 molecule (density in vacuum).", "The program warned of the cell with 2 molecules (density in vacuum).", "The program warned of the cell with 3 molecules (density in vacuum).", "The program warned of the cell with 4 molecules (density in vacuum).", "The program warned of the cell with 5 molecules (density in vacuum).", "The program warned of the cell with 6 molecules (density in vacuum).", "The program warned of the cell with 7 molecules (density in vacuum).", "The program warned of the cell with 8 molecules (density in vacuum).", "The program warned of the cell with 9 molecules (density in vacuum).", "The program warned of the layer with a hole (density in vacuum)."]}}, "SiO₂": {"form": "a layer of whole pyridine molecules (pyridine → pyridine*)", "doubts": ["Some of these results are doubtful; see the notes after them."], "molecules_in_the_cell": 3, "molecules_per_nm2": 2.1, "height_Å": 2.8, "hydrogen_bonds": {"the face's O–H to its N": {"for_each_molecule": 1.0, "mean_Å": 1.63}}, "share_of_the_face_hidden_from_above": 0.55, "widest_opening_from_above_Å": 5.6, "widest_opening_with_one_missing_Å": 5.7, "face's_protons_left_in_the_cell": {"O–H": 6}, "energy_of_adding_the_first_eV": {"r²SCAN+rVV10": -1.17, "rev-vdW-DF2": -1.15, "optB88-vdW": -1.32, "HSE06-D3(BJ)": -1.28, "ωB97M-V": -1.12, "spread": "0.20 eV (17%)"}, "notes_on_the_results": {"doubts": ["By r²SCAN+rVV10 this form wouldn't be taken up in 100 s at 100 Pa and then stay for a second, between 100 and 300 °C, so the layer may not form.", "The layer that we call full hides 55% of the face, not counting the face's own groups, and has an opening 5.6 Å wide. One more molecule can be added, and only our criterion on its energy stops the layer there."]}}}, "precursor_on_a_full_layer": {"TiN(100)": {"cell": "1.78 nm², with 240 atoms in the slab and its layer, 2×2 k-points and a cutoff of 510 eV", "doubts": ["Some of these results are doubtful; see the notes after them."], "whole_molecule": {"held_by": "the charge that it has traded with the surface, with no bond or hydrogen bond, going by distances", "shortest_distances_Å": {"its Cl to an inhibitor's H": 2.66}, "height_of_its_Mo_above_the_undisturbed_layer's_highest_heavy_atom_Å": 2.6, "bader_charge_of_the_bound_molecule_e": -0.9, "binding_energy_eV": {"r²SCAN+rVV10": -2.52, "rev-vdW-DF2": -1.96, "optB88-vdW": -2.24, "spread": "0.56 eV (22%)"}, "vibrations": "estimated", "desorption": {"log10_prefactor_per_second_at_400_C": 16.8, "log10_rate_constant_per_second": {"r²SCAN+rVV10": [-6.1, -0.9, 2.3], "rev-vdW-DF2": [-0.7, 3.2, 5.7], "optB88-vdW": [-3.3, 1.2, 4.0], "spread": [5.4, 4.1, 3.4]}}}, "note_on_the_rates": "They take the molecule to wait as the bound ion, whose coverage isn't known. An empty site's rate, which is an upper limit, has a log10 of 4.1 at 400 °C in r²SCAN+rVV10.", "notes_on_the_results": {"doubts": ["The bound precursor is partly or wholly an ion, with no bond to the face or the layer. Such ions repel, so this binding holds only for about one to a cell, and doesn't show that they would fill the sites. No hybrid checked that transfer of charge, which semilocal functionals tend to overstate."]}}, "SiO₂": "It wasn't calculated, since this layer isn't shown to stay at any of these temperatures, by any of the methods."}, "precursor_on_a_layer_with_one_molecule_missing": {"TiN(100)": {"cell": "1.78 nm², with 230 atoms in the slab and its layer, 2×2 k-points and a cutoff of 510 eV", "not_searched": ["The products of scission of its Mo–Cl bond didn't keep their bonds as DFT relaxed them."], "whole_molecule": {"held_by": "bonding of its Cl to the face's Ti and bonding of its Mo to an inhibitor's C", "shortest_distances_Å": {"its Mo to an inhibitor's C": 2.62, "its Cl to the face's Ti": 2.44}, "height_of_its_Mo_above_the_undisturbed_layer's_highest_heavy_atom_Å": -0.3, "bader_charge_of_the_bound_molecule_e": -1.55, "binding_energy_eV": {"r²SCAN+rVV10": -3.55, "rev-vdW-DF2": -2.45, "optB88-vdW": -2.88, "spread": "1.10 eV (31%)"}, "vibrations": "estimated", "desorption": {"log10_prefactor_per_second_at_400_C": 19.3, "log10_rate_constant_per_second": {"r²SCAN+rVV10": [-14.1, -6.7, -2.0], "rev-vdW-DF2": [-3.5, 1.6, 4.8], "optB88-vdW": [-7.6, -1.6, 2.2], "spread": [10.6, 8.3, 6.8]}}}, "fastest_reaction_by_r²SCAN+rVV10_at_400_C": {"equation": "[C₅H₄N]* + MoCl₅ → Cl* + [C₅H₄N]MoCl₄*, where the inhibitor's group is in square brackets", "doubts": ["Some of these results are doubtful; see the notes after them."], "sort": "an attack at the N that anchors the inhibitor, with a ligand going to the face's Ti", "vibrations": "estimated", "notes_on_the_results": {"doubts": ["No barrier was found on the path to its product. By r²SCAN+rVV10 at 400 °C its product mostly falls back, so its rate rests on the assumed further step, and would be higher if that is quicker.", "That nothing hinders its way from the gas is the learned potential's finding alone.", "Other bonds changed too, or an inhibitor was pushed up, and the energies include that."]}}}, "SiO₂": "It wasn't calculated, since this layer isn't shown to stay at any of these temperatures, by any of the methods."}, "comparison": {"about": "These are calculated steps on ideal slabs, and no forecast of whether or where a film grows, even where the methods agree. A rule that we built on such steps called 22 of 50 published cases of selective deposition rightly (44%), where always saying “no selectivity” gets 25. What follows comes from the same states as the rates above. The precursor's uptake is how often an empty site gains it for at least a second. Where the bound molecule stays that long, every collision is assumed to count, less any that a calculated saddle before that state turns back. Otherwise it's the collisions times the chance of its likeliest reaction that leaves its central atom there. It has a range where a product can fall back or carry that atom off, or where the whole molecule, if it ignored its neighbours, would fill most sites but leaves within a second, as the further step that uses that state up takes a second or no time. Where r²SCAN+rVV10 has a by-product leave within that second, its calculated exit is the further step, and gives no range. By our own criterion the inhibitor stays where a lone molecule takes the layer's form within 100 s at 100 Pa, and then can't return to the gas within a second. A form that loses an H to a metal, or an acidic one to a bare metallic nitride's N or a metal's adsorbed O (whose hop to the metal is assumed), stays instead unless it's over 0.2 eV uphill in free energy, with that H adsorbed or gone as H₂ at 0.1 Pa, and always where we lack the H's energy. The layer is then taken to be complete, unless heat removes one of its molecules, or takes one over the top of a scission on a metal (other than a β hydrogen's), within a second, which may only thin it, and the precursor then has no rate. Nor has it where a form that wouldn't last crosses such a top, or loses one of two fragments other than H, sooner than it returns to the gas. Otherwise, where no form stays the surface is taken to be clean, though a few molecules may still break there, and where only another form does, whose layer wasn't calculated, the precursor has no rate. A layer is full by our own cut-off on what a further molecule gains, and a missing molecule's site is as it was before the inhibitor came. Further bonds, cross-links and reactions of a molecule's leftover ligands are left out, and only a few sorts of loss were searched. A form that has given off a by-product is assumed not to return, though on a hydroxylated oxide it might, by taking a neighbouring OH's proton.", "the_inhibitor's_fate": {"TiN(100)": {"note": "These leave out its decomposition, which has no calculated rate.", "r²SCAN+rVV10": ["stays unless it decomposes", "stays unless it decomposes", "stays but may not fill its layer"], "rev-vdW-DF2": ["stays unless it decomposes", "stays but may not fill its layer", "stays only if its by-product can't return"], "optB88-vdW": ["stays unless it decomposes", "stays unless it decomposes", "stays but may not fill its layer"]}, "SiO₂": {"r²SCAN+rVV10": ["doesn't stay", "doesn't stay", "doesn't stay"], "rev-vdW-DF2": ["doesn't stay", "doesn't stay", "doesn't stay"], "optB88-vdW": ["doesn't stay", "doesn't stay", "doesn't stay"], "HSE06-D3(BJ)": ["doesn't stay", "doesn't stay", "doesn't stay"], "ωB97M-V": ["doesn't stay", "doesn't stay", "doesn't stay"]}}, "log10_of_the_precursor's_uptake_on_TiN(100)_over_that_on_SiO₂": {"without the inhibitor": {"r²SCAN+rVV10": [1.0, 1.8, 2.2], "rev-vdW-DF2": [2.0, 2.5, 2.8], "optB88-vdW": [0.0, 0.4, 1.0], "spread": [2.0, 2.1, 1.8]}}, "at_400_C": {"the inhibitor": "By r²SCAN+rVV10, on TiN(100) the inhibitor stays unless it decomposes, and on SiO₂ it doesn't stay. On TiN(100) the layer's form lasts only if the H that it loses is carried off. On TiN(100) H₂ removes a better-held molecule of the layer in about 10^0 s (C₅H₄N* + H₂ → pyridine + H*, +0.8 eV). What that leaves can differ from the calculated gap. On TiN(100) no rate is given for the layer's loss by heat.", "without the inhibitor": "By r²SCAN+rVV10, on TiN(100) the precursor binds by 6.6 eV and stays, and is assumed to be taken up at every collision, which is an upper limit, as any barrier on its way in is left out. On SiO₂ the precursor is taken up by reacting (O–H* + MoCl₅ → O–MoCl₄* + HCl), at about 10^2 s⁻¹. On SiO₂ that reaction may have an easier way than the one that is given, so the rate may be too low. Its calculated uptake is at least tenfold faster on TiN(100) by r²SCAN+rVV10 and rev-vdW-DF2, but within tenfold on the two by optB88-vdW. It's over 1 s⁻¹ on both by all 3 methods."}}, "run_times": {"about": "Measured hours of all the calculations that this pair draws on, most of which other records share. A card is a GPU.", "programs": ["dft", "dft", "PET-MAD-S 1.6.0", "simple-dftd3 1.7"], "r²SCAN+rVV10": {"core_hours": 888.26}, "rev-vdW-DF2": {"core_hours": 97.43}, "optB88-vdW": {"core_hours": 108.2}, "HSE06-D3(BJ)": {"core_hours": 1.48, "card_hours": 0.09}, "ωB97M-V": {"core_hours": 0.21, "card_hours": 0.07}, "searches, and other runs": {"core_hours": 371.04, "card_hours": 0.17}}}